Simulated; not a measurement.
{"formula": "MnNb3(PO4)6", "space_group": "P1", "property": "magnetic ground state among collinear orders", "method": {"name": "r²SCAN+U (U = 1.7 eV on Mn)", "program": "dft", "known_error": "On oxides and halides with a U in our tests, it told rightly whether a magnet has a net moment or is an antiferromagnet in 158 of 184, missed measured ordered moments by 0.3 μB on average, and gave an order to 10 of 11 that really have none. Its competing phases and elements may have used one too. Put on one zero, their energies agreed within 0.13 meV per atom in nine of ten, but about one magnetic run in fifty ended in another state."}, "notes": ["The moments are spins alone, and a site's is that within a sphere whose radius is about 0.4 of its atom's shortest bond.", "In our tests on oxides, the gap in r²SCAN with a U missed measured ones by 0.5 eV on average, and was about as often too wide as too narrow.", "With a U, an order of the d orbitals can distort a crystal far more than it really does."], "caution": "Some of these results are doubtful; see the notes after them.", "values": {"magnetic_order": "ferromagnetic", "kind_of_order_is_decided_in_this_method": false, "net_moment_μB_per_formula_unit": 4.0, "magnetisation_T": 0.098, "site_moments_μB": {"Mn": 3.34}, "list_of_orders": [{"order": "parallel spins", "energy_meV_per_magnetic_atom": 0}, {"order": "spins opposed in none of the Mn–Mn pairs at 8.58 Å, all at 8.63 Å and none at 8.87 Å", "energy_meV_per_magnetic_atom": 0.0}, {"order": "spins opposed in all of the Mn–Mn pairs at 8.58 Å, all at 8.63 Å and none at 8.87 Å", "energy_meV_per_magnetic_atom": 0.1}, {"order": "spins opposed in none of the Mn–Mn pairs at 8.58 Å, all at 8.63 Å and all at 8.87 Å", "energy_meV_per_magnetic_atom": 0.1}]}, "structure": {"cell": {"a": 8.58, "b": 8.626, "c": 8.874, "alpha": 90.77, "beta": 118.07, "gamma": 119.61}, "sites": [["Mn", "1a", 0, 0, 0], ["Nb", "1a", 0.4242, 0.7113, 0.1406], ["Nb", "1a", 0.4297, 0.2137, 0.6488], ["Nb", "1a", 0.9934, 0.4965, 0.4933], ["P", "1a", 0.2044, 0.8231, 0.3159], ["P", "1a", 0.2052, 0.89, 0.8239], ["P", "1a", 0.488, 0.3802, 0.3121], ["P", "1a", 0.4962, 0.6112, 0.8166], ["P", "1a", 0.9314, 0.1048, 0.309], ["P", "1a", 0.9306, 0.3211, 0.8225], ["O", "1a", 0.0431, 0.8922, 0.847], ["O", "1a", 0.0477, 0.841, 0.1594], ["O", "1a", 0.0811, 0.6387, 0.3489], ["O", "1a", 0.0855, 0.729, 0.6525], ["O", "1a", 0.1148, 0.5042, 0.9843], ["O", "1a", 0.1264, 0.1361, 0.4817], ["O", "1a", 0.285, 0.5591, 0.6463], ["O", "1a", 0.3187, 0.2072, 0.1517], ["O", "1a", 0.3443, 0.0738, 0.7972], ["O", "1a", 0.3451, 0.9858, 0.4925], ["O", "1a", 0.3604, 0.864, 0.9841], ["O", "1a", 0.3639, 0.8117, 0.2875], ["O", "1a", 0.4682, 0.6111, 0.9764], ["O", "1a", 0.4705, 0.55, 0.2837], ["O", "1a", 0.4941, 0.3523, 0.4853], ["O", "1a", 0.5109, 0.4418, 0.7918], ["O", "1a", 0.6808, 0.7918, 0.8428], ["O", "1a", 0.7093, 0.4441, 0.349], ["O", "1a", 0.7195, 0.2787, 0.7965], ["O", "1a", 0.73, 0.9197, 0.2748], ["O", "1a", 0.9067, 0.2647, 0.3438], ["O", "1a", 0.921, 0.365, 0.6512], ["O", "1a", 0.9516, 0.1076, 0.1487], ["O", "1a", 0.952, 0.1609, 0.8419]], "relaxed_in": "r²SCAN+U (U = 1.7 eV on Mn)", "starting_structure": "a calculated one from the Materials Project"}, "ground_state": {"method": "r²SCAN+U", "program": "dft", "energy_above_hull_meV_per_atom": 0}, "notes_on_the_results": {"notes": ["By their coarse meshes of k-points, the list's energies can be several meV off.", "The crystal's relaxation began in space group R3 with 34 atoms in the primitive cell, and didn't keep that symmetry.", "The magnetic order is undecided, since the lowest states are too close to rank with confidence. One of them has opposed spins and no net moment, and the values are for another. The spins lie 8.6 Å or more apart and hardly couple, so they would be paramagnetic at all but the lowest temperatures.", "This is the lowest state found from eight collinear starts. The list's distances and energies, per Mn, are from rougher runs with fewer k-points, on the structure relaxed from parallel spins. With the full k-points, and relaxed only where that promised a gain, the best other state lies 0.1 meV per Mn higher. The gap depends on the order: in r²SCAN+U and on the same k-points, another state, with opposed spins and no net moment, has a gap that is 0.09 eV wider. The list leaves out further states, from +0.1 up.", "The electrons with a U may settle in several states, and this is the lowest that a search found in this cell. The orbitals with a U have less symmetry than the starting structure, and the atoms were free to follow. A run that starts from free atoms' orbitals, with high parallel spins, ends instead in a metal. That lies 6 meV per atom above the lowest state that a search of the orbitals finds, with both on a starting guess that a learned potential had relaxed and DFT hadn't."]}}